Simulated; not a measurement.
{"property": "capture of carriers at a defect's level", "host": "SiGe, ordered as zinc blende (the real alloy is random)", "formula": "SiGe", "space_group": "F-43m", "defect": "Nb on a site of Si", "symbol": "Nb_Si", "level": "(0/-1)", "series": ["Capture at the levels of Nb_Si in SiGe, ordered as zinc blende (the real alloy is random)", "Capture at the (0/-1) level of Nb_Si in SiGe, ordered as zinc blende (the real alloy is random), alone and with a neighbouring defect", "Capture at the (0/-1) level of defects on a site of Si in SiGe, ordered as zinc blende (the real alloy is random)", "Capture at the (0/-1) level of Nb on a group-IV site, in several hosts"], "method": "Every value is calculated by DFT, and not measured, in our plane-wave PAW DFT code. Each is under its method's name: the screened hybrid HSE06; DD-r²SCAN, which is r²SCAN with a share of 1/ε∞ = 0.081 of unscreened exact exchange; the middle-range hybrid HISS; or plain r²SCAN, whose gap is too narrow. The cell has 216 sites, on r²SCAN's lattice, with a shifted 2×2×2 k-mesh and smooth cutoffs centred on 360 eV (HSE06 and HISS) and 390 eV (DD-r²SCAN and r²SCAN). The defect's runs and the band edges take large frozen cores for Ge. Each charge's start came from a search of many sites, shapes and spins in r²SCAN and HSE06. HSE06 relaxed those starts. To find two states that a downhill path joins, one charge's structure is then given the other charge and relaxed. Each method relaxed both states at those spins, and followed each along the line through the minima, with closed shells kept unpolarised. Lower electronic states were searched for at both minima's structures, and not at the other points. The points take a looser SCF tolerance than the default, which moved a test's energy by under 0.2 meV. Where the carrier leaves its orbital on the defect, the difference of the two curves is extended as a straight line. Levels have Kumagai and Oba's correction (Phys. Rev. B 89, 195205), and count from that method's own band edges. Cross-sections follow Alkauskas, Yan and Van de Walle (Phys. Rev. B 90, 075202), on each method's anharmonic curves. All take HSE06's electron–phonon coupling with the bands within 26 meV of the edge, uncorrected for the cell's charge, and a point charge's Sommerfeld factor at HSE06's harmonic mean mass. That analysis is by our own code. There is no spin–orbit coupling, dispersion term, vibrational entropy or narrowing of the gap by vibrations.", "lab_check": {"result": "This kind missed most of the marks that were set before it was compared with measurements. Only its levels passed. The figures are HSE06's, mostly for Si, Ge and GaN, and no gate oxide or silicon nitride was checked.", "levels": "Passed in HSE06 and DD-r²SCAN, and missed in the other two. 55 of 57 were found, and missed by 0.13 eV on average (10% of the gap), and by up to 0.67. DD-r²SCAN's missed by 0.13, HISS's by 0.18 and r²SCAN's by 0.28. Differences within a host missed by 0.14 eV, which is 90% of their mean size, though those over 0.2 eV had the right sign in 93% of pairs. The only three in oxides (Ga₂O₃ and ZnO) were all about 0.4 eV too shallow (34 to 71% of their depth). HSE06's gaps of GaN and AlN are 8% too narrow, and the other hybrids' 5 to 16% too wide. Oxides' gaps may be further off.", "relaxation_energies": "Missed. 20 were too large by 0.17 eV on average (53% of the measured mean), as an offset and not a factor, and the other hybrids' were larger still. In GaN about 0.07 eV of that comes from how the measured ones are defined. Changes within a host were good to 28%, and those over 0.1 eV had the right sign in 96% of pairs. Ten phonon energies were 37% too low, largely as they leave out the ions beyond the cell.", "light": "Missed. All 16 energies were too low, by 0.45 eV on average (17%; DD-r²SCAN's missed by 12% and HISS's by 11%) and by up to 1.3 in ZnO, though changes over 0.2 eV within a host all had the right sign. Ten widths in GaN were within 11% on average, but their order was unreliable.", "cross_sections": "Missed badly. 30 of 44 got a value. The 16 that release under three times their relaxation energy were off by a median factor of 10, and by up to 10⁵. The other 14 were off by a median factor of about 6,000, and by up to 10¹⁰ or more, nearly all too low, as were all 7 at attractive centres.", "barriers": "Missed. The cross-sections' own had a value for only 11, which missed by 0.02 eV on average, or as much as their size. Of the 16 classical barriers on the curves, 8 were under 0.1 eV, and the rest were 0.12 to 2.3 eV. So a high barrier or a small cross-section here doesn't show that the real capture is slow."}, "known_error": "A random sample, of 69 levels of 25 defects, was repeated in HSE06 in a cell about twice as large, at one k-point. In gaps over 2 eV the levels moved by 0.3% of the gap on average, the relaxation energies by 1.5% of their mean and the barriers by 5% of theirs. In narrower gaps those were 1.3%, 7% and 27%, the last mostly in a few cases. Cross-sections typically moved under twofold, but at worst by over 10⁵ (in Ge). By the later, fuller set of those repeats, about one in nine distances between the minima, and one in seven Huang–Rhys factors, moved by 10% or more. Searching 26 crossings in all coordinates changed their barriers by about 20% of their mean, and lowered 5 by over 0.1 eV. In a small cell, VASP's HSE06 repeated 172 sums of the two relaxation energies to 0.3% of their mean in the wider gaps, and to 0.5% in the narrower. In one more it ended in another electronic state, and was 55% higher. A barrier that rests on an extended curve is rough. Searching 47 defects again, with three times the random moves, found a state that was over 0.1 eV lower at 5 of their 154 stable charges (3%), all in oxides.", "definitions": "Q is the mass-weighted distance along the straight line from the higher charge's minimum (x = 0) to the lower's (x = 1). A charge's relaxation energy is its energy at the other's structure above its own minimum. Its phonon energy is from the cell's curvature along Q about that minimum, and its Huang–Rhys factor counts the phonons in its relaxation. A barrier on the curves is the least classical energy at which the two states meet, with the carrier at its band's edge. Tunnelling or a crossing off the line can make a real activation energy far lower, and a repulsive centre's field adds to it. Marcus's is (released − λ)²/4λ, for the mean relaxation energy λ, where the two are within twofold. A capture is inverted if it releases more than the final charge's relaxation energy. Light's energies are vertical ones, between the level and that band's edge. They're given where they lie in the gap and both charges keep the carrier on the defect, and don't show that it glows. A width is at half height, for a Gaussian. It takes one vibration along the line for all those in the cell, and so is narrower than they would give wherever soft and stiff ones both take part. A cross-section is for direct capture by many phonons alone, into one final structure, and is the coefficient over √(3kT/m), with the density-of-states mass. It leaves out capture through excited or hydrogen-like states, other vibrations, Auger capture and light, so a real one can be far larger. The carrier is taken to be in its band, though many oxides trap holes by themselves. A host's atom between the sites, with an empty site beside it, has sometimes just swung aside by about 1 Å, with its bonds whole. A small v is a vacancy.", "band_gap_eV": {"HSE06": 1.09, "DD-r²SCAN": 1.1, "HISS": 1.35, "r²SCAN": 0.77}, "level_above_valence_band_eV": {"HSE06": 0.45, "DD-r²SCAN": 0.39, "HISS": 0.6, "r²SCAN": 0.25}, "distance_between_the_minima_u½Å": {"HSE06": 0.85, "DD-r²SCAN": 0.8, "HISS": 0.81, "r²SCAN": 0.79}, "longest_move_of_an_atom_Å": {"HSE06": 0.03, "DD-r²SCAN": 0.02, "HISS": 0.03, "r²SCAN": 0.02}, "states": [{"charge": 0, "net_spin_μB": 1, "structure_in_HSE06": "One Nb lies on a 4-fold site of Si, with 4 Ge at 2.54 Å.", "relaxation_energy_eV": {"HSE06": 0.03, "DD-r²SCAN": 0.03, "HISS": 0.03, "r²SCAN": 0.03}, "phonon_energy_meV": {"HSE06": 19, "DD-r²SCAN": 20, "HISS": 21, "r²SCAN": 19}, "Huang_Rhys_factor": {"HSE06": 1.7, "DD-r²SCAN": 1.5, "HISS": 1.6, "r²SCAN": 1.5}}, {"charge": -1, "net_spin_μB": 2, "structure_in_HSE06": "One Nb lies on a 4-fold site of Si, with 4 Ge at 2.53 Å.", "relaxation_energy_eV": {"HSE06": 0.03, "DD-r²SCAN": 0.03, "HISS": 0.03, "r²SCAN": 0.03}, "phonon_energy_meV": {"HSE06": 19, "DD-r²SCAN": 20, "HISS": 21, "r²SCAN": 20}, "Huang_Rhys_factor": {"HSE06": 1.7, "DD-r²SCAN": 1.6, "HISS": 1.6, "r²SCAN": 1.5}}], "electron_capture": {"reaction": "Nb_Si(0) + e⁻ → Nb_Si(-1)", "centre": "neutral", "energy_released_eV": {"HSE06": 0.64, "DD-r²SCAN": 0.7, "HISS": 0.75, "r²SCAN": 0.53}, "barrier_on_the_curves_eV": {"HSE06": "over 2.5", "DD-r²SCAN": "over 2.5", "HISS": "over 2.5", "r²SCAN": 2.03}, "Marcus's_barrier_eV": {"HSE06": "over 2.5", "DD-r²SCAN": "over 2.5", "HISS": "over 2.5", "r²SCAN": 2.14}, "emitted_light_eV": {"HSE06": 0.61, "DD-r²SCAN": 0.67, "HISS": 0.72, "r²SCAN": 0.5}, "its_width_at_0_K_eV": {"HSE06": 0.06, "DD-r²SCAN": 0.06, "HISS": 0.06, "r²SCAN": 0.06}, "absorbed_light_that_frees_the_carrier_eV": {"HSE06": 0.67, "DD-r²SCAN": 0.74, "HISS": 0.78, "r²SCAN": 0.55}, "doubts_on_the_cross_section": "In HSE06 the capture releases over three times its relaxation energy, where one vibration gives far too little, and other routes usually take over.", "direct_multiphonon_cross_section_at_300_K_cm²": {"HSE06": "under 1e-24", "DD-r²SCAN": "under 1e-24", "HISS": "under 1e-24", "r²SCAN": "under 1e-24"}, "in_HSE06": {"coupling_eV_per_u½Å": 0.012, "coupling_taken_at": "Nb_Si(0)", "Sommerfeld_factor_at_300_K": 1.0}}, "hole_capture": {"reaction": "Nb_Si(-1) + h⁺ → Nb_Si(0)", "centre": "attractive", "energy_released_eV": {"HSE06": 0.45, "DD-r²SCAN": 0.39, "HISS": 0.6, "r²SCAN": 0.25}, "barrier_rests_on_an_extended_curve_in": "HSE06, DD-r²SCAN and HISS", "barrier_on_the_curves_eV": {"HSE06": 1.51, "DD-r²SCAN": 1.17, "HISS": 2.46, "r²SCAN": 0.47}, "Marcus's_barrier_eV": {"HSE06": 1.37, "DD-r²SCAN": 1.06, "HISS": 2.33, "r²SCAN": 0.41}, "emitted_light_eV": {"HSE06": 0.42, "DD-r²SCAN": 0.36, "HISS": 0.57, "r²SCAN": 0.22}, "its_width_at_0_K_eV": {"HSE06": 0.06, "DD-r²SCAN": 0.06, "HISS": 0.06, "r²SCAN": 0.06}, "absorbed_light_that_frees_the_carrier_eV": {"HSE06": 0.48, "DD-r²SCAN": 0.42, "HISS": 0.63, "r²SCAN": 0.28}, "doubts_on_the_cross_section": "In HSE06 the capture releases over three times its relaxation energy, where one vibration gives far too little, and other routes usually take over. The coupling along the line is very weak, as it is where symmetry forbids it, so other vibrations, or a band just past the edge, may carry the capture. An attractive centre often captures much faster through its hydrogen-like states.", "direct_multiphonon_cross_section_at_300_K_cm²": {"HSE06": "under 1e-24", "DD-r²SCAN": "under 1e-24", "HISS": "under 1e-24", "r²SCAN": 2.2e-24}, "in_HSE06": {"coupling_eV_per_u½Å": 0.0, "coupling_taken_at": "Nb_Si(0)", "Sommerfeld_factor_at_300_K": 5.4}}, "agreement_between_methods": {"the_level_lies": {"in the gap's lower half": "HSE06, DD-r²SCAN, HISS and r²SCAN"}, "the_lower_barrier_on_the_curves_is": {"the hole's": "HSE06, DD-r²SCAN and r²SCAN", "neither, within 0.05 eV or both too high": "HISS"}, "the_electron's_capture_is": {"inverted": "HSE06, DD-r²SCAN, HISS and r²SCAN"}, "the_hole's_capture_is": {"inverted": "HSE06, DD-r²SCAN, HISS and r²SCAN"}, "range_of_λ_among_the_hybrids_as_percent_of_its_mean": 11}, "atoms_in_HSE06": {"orbital_that_takes_the_carrier": "By Löwdin's projections at x = 0.5 and one k-point, which can make like atoms differ, it has 77% on Nb1 (mostly d), and 2% on the half of the atoms that is furthest from the defect.", "bonds_and_near_distances_that_change_most_Å_from_0_to_-1": ["Ge4–Si2 2.396 → 2.381", "Ge2–Si1 2.396 → 2.381", "Ge1–Si4 2.396 → 2.381", "Si3–Ge3 2.396 → 2.381", "Ge6–Si2 2.401 → 2.389", "Si1–Ge5 2.401 → 2.389"], "columns": "atom | place at x = 0, in Å from the defect's middle | move to x = 1, in Å | moments at x = 0 and 1, in μB", "nearest_atoms": ["Nb1 | 0.00 0.00 0.00 | 0.00 0.00 0.00 | 0.85 1.53", "Ge1 | 1.46 -1.48 1.46 | 0.00 0.02 0.00 | 0.02 0.05", "Ge2 | 1.46 1.49 -1.46 | 0.00 -0.02 0.00 | 0.02 0.05", "Ge3 | -1.46 -1.48 -1.46 | 0.00 0.02 0.00 | 0.02 0.05", "Ge4 | -1.46 1.49 1.46 | 0.00 -0.02 0.00 | 0.02 0.05", "Si1 | 2.79 0.00 -2.79 | 0.01 0.02 -0.01 | 0.00 0.01", "Si2 | -2.79 0.00 2.79 | -0.01 0.02 0.01 | 0.00 0.01", "Si3 | -2.79 0.01 -2.79 | -0.01 -0.02 -0.01 | 0.00 0.01", "Si4 | 2.79 0.01 2.79 | 0.01 -0.02 0.01 | 0.00 0.01", "Ge5 | 4.17 1.39 -4.17 | 0.01 0.00 -0.01 | 0.00 0.00", "Ge6 | -4.17 1.39 4.17 | -0.01 0.00 0.01 | 0.00 0.00"]}, "curves_in_HSE06": {"columns": "x | Q in u½Å | the cell's energy in eV above its own minimum, of Nb_Si(0) | of Nb_Si(-1). Brackets mark a point that the curve leaves out, as one charge's electrons are changing their state there or before it, and a dash one that wasn't obtained.", "points": ["-9.20 | -7.79 | 2.590 | 3.215", "-6.70 | -5.67 | 1.394 | 1.863", "-4.35 | -3.69 | 0.596 | 0.914", "-2.09 | -1.77 | 0.139 | 0.308", "0.00 | 0.00 | 0.000 | 0.032", "0.50 | 0.42 | 0.008 | 0.008", "1.00 | 0.85 | 0.032 | 0.000", "3.07 | 2.60 | 0.303 | 0.141", "5.28 | 4.47 | (0.817) | 0.601", "7.52 | 6.37 | – | 1.400", "9.88 | 8.37 | – | 2.598"]}, "host_crystal": {"primitive_cell_Å": ["2.7734 -2.7734 0.0000", "-2.7734 0.0000 -2.7734", "2.7734 2.7734 0.0000"], "supercell_matrix": [[3, 6, 3], [3, 0, 3], [3, 0, -3]], "nearest_image_Å": 16.6, "means_over_directions_in_HSE06": {"optical_permittivity": 12.37, "static_permittivity": 12.4}, "masses_of_one_band_and_valley_in_HSE06": {"electron": {"density_of_states": 0.33, "harmonic_mean": 0.26}, "hole": {"density_of_states": 0.46, "harmonic_mean": 0.16}}}, "run_times": ["HSE06 relaxation and search for lower electronic states in our DFT code, 3 runs (216 atoms): 41 to 65 s each on one H100.", "HSE06 in our DFT code: both charges' relaxations, the points of both curves, and the searches for lower electronic states (216 atoms): 470 s on one H100.", "HSE06 relaxation of the perfect supercell, and band edges in the primitive cell, in our DFT code (216 atoms): 20 s on one H200.", "HSE06 electron–phonon couplings with the band edges in our DFT code (216 atoms): 302 s on one H100.", "DD-r²SCAN in our DFT code: both charges' relaxations, the points of both curves, and the searches for lower electronic states (216 atoms): 641 s on one H100.", "DD-r²SCAN relaxation of the perfect supercell, and band edges in the primitive cell, in our DFT code (216 atoms): 28 s on one H200.", "HISS in our DFT code: both charges' relaxations, the points of both curves, and the searches for lower electronic states (216 atoms): 495 s on one H100.", "HISS relaxation of the perfect supercell, and band edges in the primitive cell, in our DFT code (216 atoms): 24 s on one H200.", "r²SCAN in our DFT code: both charges' relaxations, the points of both curves, and the searches for lower electronic states (216 atoms): 4,683 s on 32 vCPUs (Intel Xeon).", "r²SCAN relaxation of the perfect supercell, and band edges in the primitive cell, in our DFT code (216 atoms): 45 s on 32 vCPUs (AMD EPYC)."]}